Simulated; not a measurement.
{"formula": "CsNa3Sr4Cl12", "space_group": "Im-3", "property": "band gap", "method": {"name": "HSE06, without phonons or spin–orbit coupling, but for the values that name the coupling", "program": "dft"}, "structure": {"cell": {"a": 10.655}, "sites": [["Cs", "2a", 0, 0, 0], ["Na", "6b", 0, 0.5, 0.5], ["Sr", "8c", 0.25, 0.25, 0.25], ["Cl", "24g", 0, 0.1734, 0.3109]], "relaxed_in": "r²SCAN+rVV10", "starting_structure": "a calculated one from the Alexandria database"}, "values": {"band_gap_eV": 6.55, "gap_type": "indirect", "valence_top_at": "H", "conduction_bottom_at": "Γ", "least_direct_gap_eV": 6.59, "least_direct_gap_at": "Γ", "band_gap_with_spin_orbit_eV": 6.53}, "ground_state": {"method": "r²SCAN+rVV10", "program": "dft", "energy_above_hull_meV_per_atom": 74, "band_gap_eV": 5.79, "magnetic_order": "none"}, "notes_on_the_results": {"notes": ["The gap with spin–orbit coupling is HSE06's, less the 0.02 eV that the coupling takes from the gap in r²SCAN on this structure."], "on_the_method": {"known_error": "In our tests on 19 halides to which it gave over 6 eV, HSE06 was 2 eV narrower than the measured gap on average."}}, "run_times": {"this_property": ["HSE06 single point with band energies (20 atoms, 2×2×2 k-mesh, bands at 1 k-point): 15 s on 16 vCPUs (Intel Xeon).", "r²SCAN single point, 2 runs (20 atoms): 13 s (3×3×3 k-mesh) and 20 s (4×4×4 k-mesh) on 4 vCPUs (Intel Xeon).", "r²SCAN single point with band energies (20 atoms, 3×3×3 k-mesh, bands at 25 k-points): 14 s on 16 vCPUs (Intel Xeon).", "r²SCAN single point with band energies (20 atoms, 3×3×3 k-mesh, bands at 14 k-points): 27 s on 4 vCPUs (Intel Xeon).", "r²SCAN+SOC single point with band energies (20 atoms, 3×3×3 k-mesh, with a search for the band edges over many further k-points): 31 s on 16 vCPUs (Intel Xeon).", "Together these used 20 vCPU-minutes.", "Of these, the runs added for a study of the band edges with spin–orbit coupling (methods run: r²SCAN, r²SCAN+SOC) used 16 vCPU-minutes.", "A calculation may also rest on runs that weren't added for it."]}}